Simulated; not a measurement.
{"formula": "CoPd12Au3", "space_group": "P4/mmm", "property": "Mössbauer parameters", "of": {"nucleus": "197Au"}, "method": {"name": "r²SCAN", "program": "dft", "known_error": "Those of linear gold(I) were 11 to 38% too small, and those of square-planar gold(III) up to 1.9 mm/s off, most of all where the measured one is near zero. These runs use the DFT code's usual PAW data, as the ground state did."}, "notes": ["The hyperfine field rests on the calculated magnetic order, leaves out its orbital and dipolar parts, which can be as large, and isn't given as a value. It has hardly been tested at this nucleus, and may be several times off.", "Spin–orbit coupling is left out, which can move the gradients at and beside Au. In our tests it moved some heavy elements' by next to nothing, and Bi's in Bi₂Se₃ by over half.", "The gradients are those of the magnetic state, whose order, uneven filling of the orbitals or slight distortion can give a site a gradient or an asymmetry that the structure's symmetry forbids.", "The remaining notes are on the crystal's structure and ground state.", "r²SCAN puts the magnetic metals Cr, Fe and Co too low in energy beside many of their compounds, so one that has been made can seem unstable, most of all where that element is among its competing phases.", "r²SCAN can give a metal moments that are too large, or that the real one lacks, and can choose the wrong order."], "caution": "Some of these results are doubtful; see the notes after them.", "values": {"sites": {"Au1": {"isomer_shift_mm_per_s": null, "quadrupole_splitting_mm_per_s": -0.02, "contact_hyperfine_field_T": null}, "Au2": {"isomer_shift_mm_per_s": null, "quadrupole_splitting_mm_per_s": 0.1, "Vzz_1e21_V_per_m2": 0.95, "asymmetry": 0, "Vzz_axis": "along c", "contact_hyperfine_field_T": null}}}, "structure": {"cell": {"a": 3.931, "c": 15.779}, "sites": [["Co", "1a", 0, 0, 0], ["Pd", "1c", 0.5, 0.5, 0], ["Pd", "1d", 0.5, 0.5, 0.5], ["Pd", "2h", 0.5, 0.5, 0.2451], ["Pd", "4i", 0, 0.5, 0.1173], ["Pd", "4i", 0, 0.5, 0.3729], ["Au", "1b", 0, 0, 0.5], ["Au", "2g", 0, 0, 0.2457]], "relaxed_in": "r²SCAN", "starting_structure": "a calculated one from the Alexandria database"}, "ground_state": {"method": "r²SCAN", "program": "dft", "energy_above_hull_meV_per_atom": 9, "magnetic_order": "ferromagnetic", "kind_of_order_is_decided_in_this_method": false}, "notes_on_the_results": {"notes": ["The parameters are for atoms at rest. Velocities are for the γ ray of 77.3 keV. The splitting has the sign of eQVzz, for the ground level's tabulated quadrupole moment Q of +547 mb (Stone, IAEA, INDC(NDS)-0833, 2021). A site's number counts its element's sites in the structure's order.", "At Au1 the isomer shift comes out as +0.99 mm/s.", "At Au1, a coarser mesh of k-points changes the quadrupole splitting by 0.01 mm/s.", "So its gradient, in 10²¹ V/m², isn't given as a value: Vzz = −0.23 along c and η = 0.", "At Au1 the calculation gives a contact hyperfine field of +0.6 T, counted as positive along the crystal's net spin moment.", "At Au2 the isomer shift comes out as +1.08 mm/s.", "At Au2 the calculation gives a contact hyperfine field of −18.0 T, counted as positive along the crystal's net spin moment.", "By Löwdin's projections in the DFT code, Au1's d orbitals hold 9.72 electrons, and dxy + dx²−y² − (dxz + dyz)/2 − dz² is 0.00, with z along the axis of Vzz; Au2's d orbitals hold 9.72 electrons, and dxy + dx²−y² − (dxz + dyz)/2 − dz² is 0.00, with z along the axis of Vzz. These counts move charge from anions to cations, so they compare only between sites with like neighbours, and to about 0.03 electron. A positive imbalance makes Vzz more positive, but uneven p orbitals, which aren't counted, often outweigh it.", "The isomer shift is against a source in Pt, from the density at the nucleus by a straight line that is fitted to the measured shifts of 12 sites. It misses those by nearly a fifth of their range, so the shift isn't given as a value.", "The remaining notes are on the crystal's structure and ground state.", "The magnetic order is undecided, since the states that were compared may fill their orbitals differently."]}, "run_times": {"this_property": ["r²SCAN single point with electric field gradients (16 atoms, 768 k-points, spin-polarised): 98 s on 16 vCPUs (Intel Xeon).", "r²SCAN single point with electric field gradients on a coarser k-mesh as a check (16 atoms, 392 k-points, spin-polarised): 2.7 min on 4 vCPUs (Intel Xeon).", "r²SCAN single point (16 atoms, 864 k-points, spin-polarised): 3.7 min on 16 vCPUs (Intel Xeon).", "Together these used 96 vCPU-minutes."]}}